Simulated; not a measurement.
{"formula": "Ba3NbO6", "space_group": "P1", "property": "infrared spectrum", "method": {"name": "r²SCAN, from the harmonic vibrations at Γ and the Born charges, with those charges from Berry phases, and with the electronic permittivity in HSE06", "program": "dft", "known_error": "In our tests of r²SCAN on 200 measured infrared and Raman lines of 41 crystals, half of the frequencies were within 1.6% and nine in ten within 7%, soft ones worst, but no intensity was compared with a measurement; none of those tests was on a magnet."}, "notes": ["In our tests HSE06's electronic permittivity was 5% below the measured one in MnO, and 7 to 25% below PBEsol+U's in four oxides.", "By symmetry, the optical modes are 27A, seen in both Raman and infrared spectra.", "Only a few kinds of bond are examined in naming a mode's motion, so it may also stretch others.", "The lines are at their harmonic, transverse frequencies. Stability away from Γ wasn't calculated. Intensities are areas, averaged over directions and for a mole of the formula as it's written. A relative one has the largest as 100. Only the main shares of the kinetic energy are given.", "The remaining notes are on the crystal's structure and ground state.", "Where the moments lie on non-metals, the gap in r²SCAN can be far narrower than a hybrid functional's.", "r²SCAN can choose the wrong magnetic order, or give one to a crystal that really has none."], "caution": "Some of these results are doubtful; see the notes after them.", "values": {"infrared_active_lines": 27, "strongest_line_cm-1": 446, "its_intensity_km_per_mol": 1409, "total_intensity_km_per_mol": 8694, "highest_polar_longitudinal_frequency_cm-1": 746, "lines": [{"frequency_cm-1": 75, "symmetry": "A", "relative_intensity": 14, "raman_active": true, "kinetic_energy": "O 51%, Ba 43%"}, {"frequency_cm-1": 81, "symmetry": "A", "relative_intensity": 7, "raman_active": true, "kinetic_energy": "Ba 79%, O 17%"}, {"frequency_cm-1": 99, "symmetry": "A", "relative_intensity": 0, "raman_active": true, "kinetic_energy": "Ba 86%"}, {"frequency_cm-1": 100, "symmetry": "A", "relative_intensity": 3, "raman_active": true, "kinetic_energy": "Ba 65%, O 32%"}, {"frequency_cm-1": 107, "symmetry": "A", "relative_intensity": 7, "raman_active": true, "kinetic_energy": "Ba 82%, O 17%"}, {"frequency_cm-1": 115, "symmetry": "A", "relative_intensity": 0, "raman_active": true, "kinetic_energy": "Ba 95%"}, {"frequency_cm-1": 119, "symmetry": "A", "relative_intensity": 10, "raman_active": true, "kinetic_energy": "Ba 78%"}, {"frequency_cm-1": 135, "symmetry": "A", "relative_intensity": 16, "raman_active": true, "kinetic_energy": "Ba 51%, O 44%"}, {"frequency_cm-1": 139, "symmetry": "A", "relative_intensity": 16, "raman_active": true, "kinetic_energy": "O 52%, Ba 37%"}, {"frequency_cm-1": 157, "symmetry": "A", "relative_intensity": 27, "raman_active": true, "kinetic_energy": "O 55%, Ba 29%, Nb 16%"}, {"frequency_cm-1": 162, "symmetry": "A", "relative_intensity": 28, "raman_active": true, "kinetic_energy": "O 59%, Ba 25%, Nb 16%"}, {"frequency_cm-1": 187, "symmetry": "A", "relative_intensity": 12, "raman_active": true, "kinetic_energy": "O 78%", "motion": "bends NbO₆ groups"}, {"frequency_cm-1": 212, "symmetry": "A", "relative_intensity": 2, "raman_active": true, "kinetic_energy": "O 86%", "motion": "turns NbO₆ groups"}, {"frequency_cm-1": 228, "symmetry": "A", "relative_intensity": 8, "raman_active": true, "kinetic_energy": "O 92%", "motion": "bends NbO₆ groups"}, {"frequency_cm-1": 260, "symmetry": "A", "relative_intensity": 24, "raman_active": true, "kinetic_energy": "O 77%, Nb 22%", "motion": "bends NbO₆ groups"}, {"frequency_cm-1": 280, "symmetry": "A", "relative_intensity": 8, "raman_active": true, "kinetic_energy": "O 84%", "motion": "bends NbO₆ groups"}, {"frequency_cm-1": 305, "symmetry": "A", "relative_intensity": 34, "raman_active": true, "kinetic_energy": "O 73%, Nb 26%", "motion": "bends NbO₆ groups"}, {"frequency_cm-1": 311, "symmetry": "A", "relative_intensity": 72, "raman_active": true, "kinetic_energy": "O 56%, Nb 41%", "motion": "bends NbO₆ groups"}, {"frequency_cm-1": 331, "symmetry": "A", "relative_intensity": 21, "raman_active": true, "kinetic_energy": "O 84%, Nb 16%", "motion": "bends NbO₆ groups"}, {"frequency_cm-1": 369, "symmetry": "A", "relative_intensity": 7, "raman_active": true, "kinetic_energy": "O 97%", "motion": "bends NbO₆ groups"}, {"frequency_cm-1": 380, "symmetry": "A", "relative_intensity": 15, "raman_active": true, "kinetic_energy": "O 97%", "motion": "bends NbO₆ groups"}, {"frequency_cm-1": 394, "symmetry": "A", "relative_intensity": 4, "raman_active": true, "kinetic_energy": "O 99%", "motion": "bends NbO₆ groups"}, {"frequency_cm-1": 446, "symmetry": "A", "relative_intensity": 100, "raman_active": true, "kinetic_energy": "O 95%", "motion": "stretches Nb–O antisymmetrically"}, {"frequency_cm-1": 470, "symmetry": "A", "relative_intensity": 47, "raman_active": true, "kinetic_energy": "O 95%", "motion": "stretches Nb–O antisymmetrically"}, {"frequency_cm-1": 518, "symmetry": "A", "relative_intensity": 39, "raman_active": true, "kinetic_energy": "O 94%", "motion": "stretches Nb–O antisymmetrically"}, {"frequency_cm-1": 575, "symmetry": "A", "relative_intensity": 82, "raman_active": true, "kinetic_energy": "O 88%", "motion": "stretches Nb–O antisymmetrically"}, {"frequency_cm-1": 728, "symmetry": "A", "relative_intensity": 14, "raman_active": true, "kinetic_energy": "O 99%", "motion": "stretches Nb–O symmetrically"}]}, "structure": {"cell": {"a": 6.105, "b": 6.125, "c": 6.422, "alpha": 61.35, "beta": 61.5, "gamma": 61.22}, "sites": [["Ba", "1a", 0, 0, 0], ["Ba", "1a", 0.2155, 0.2688, 0.2811], ["Ba", "1a", 0.4578, 0.5027, 0.5597], ["Nb", "1a", 0.7297, 0.7628, 0.754], ["O", "1a", 0.4335, 0.9141, 0.6162], ["O", "1a", 0.4518, 0.6162, 0.1041], ["O", "1a", 0.5121, 0.0171, 0.9593], ["O", "1a", 0.8624, 0.4571, 0.6536], ["O", "1a", 0.9048, -0.0029, 0.4729], ["O", "1a", 0.9976, 0.594, 0.9234]], "relaxed_in": "r²SCAN", "starting_structure": "a calculated one from the Alexandria database"}, "ground_state": {"method": "r²SCAN", "program": "dft", "energy_above_hull_meV_per_atom": 93, "magnetic_order": "ferromagnetic", "kind_of_order_is_decided_in_this_method": false}, "notes_on_the_results": {"notes": ["The second strongest line, at 575 cm⁻¹, is 82% as strong as the strongest, so a small error could make them change places.", "The Born charges, as means over directions and each element's atoms, are 2.89 for Ba, 5.12 for Nb and −2.30 for O. A line's dipole needn't follow from the mean Born charges, since their principal values run from 2.45 to 3.62 for Ba, from 3.39 to 6.72 for Nb and from −4.55 to −0.74 for O.", "The remaining notes are on the crystal's structure and ground state.", "The magnetic order is undecided, since the lowest states are too close to rank with confidence.", "The gap depends on the order: in r²SCAN and on the same k-points, another state, with opposed spins and no net moment, has a gap that is 0.05 eV wider."]}, "run_times": {"this_property": ["r²SCAN finite-difference Γ-point phonons with their ground state (10 atoms, 5×5×5 k-mesh, spin-polarised): 17 min on 16 vCPUs (AMD EPYC).", "r²SCAN single point with Berry-phase polarisation, 61 runs (10 atoms, 6×6×6 k-mesh, spin-polarised): 40 to 62 s each on 16 vCPUs (AMD EPYC), summing to 53 min.", "HSE06 single point (10 atoms, 48 k-points, spin-polarised): 47 s on 16 vCPUs (AMD EPYC).", "HSE06 DFPT permittivity and Born charges with their ground state (10 atoms, 48 k-points, 192-point k-mesh for the field's response in a reduced basis, 384-point k-mesh for the sum of the electric susceptibility, 2×2×2 k-mesh for the exact exchange in that response, spin-polarised): 33 min on 32 vCPUs (AMD EPYC).", "Together these used 37 vCPU-hours."]}}